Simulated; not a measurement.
{"formula": "AlP", "space_group": "P6_3mc", "property": "Seebeck coefficient against doping and temperature", "of": {"carriers": "electrons"}, "method": {"name": "Boltzmann equation at a constant relaxation time, on HSE06's bands with spin–orbit coupling, as our own script fitted them to its levels and r²SCAN's", "program": "The DFT code and BoltzTraP2 26.3.1", "known_error": "In our only tests with gaps over 1 eV in r²SCAN, on three oxides and TiCoSb, whose gaps reach 2.2 eV, it fell short of all 14 measured coefficients, typically by a third."}, "notes": ["BoltzTraP2 interpolated the bands from 270 k-points that symmetry leaves distinct, and misses further points near the edges by about 1 meV.", "Each mass is that of one parabolic band with as many electrons and the same conductivity or Seebeck coefficient.", "The values without an axis are for grains of all orientations side by side.", "While one sign of carrier conducts, the coefficient depends on how the relaxation time changes with energy, and not on its length. The second set of values has scattering in proportion to the density of states, which in doped crystals missed measurements by more, nearly always falling short, and sometimes had the wrong sign.", "Doping only moves the Fermi level in the static crystal's bands, which is crude at 10²¹ per cm³. Phonon drag and polarons are left out, and whether the crystal can be so doped or so heated isn't calculated.", "The remaining notes are on the crystal's structure and ground state.", "The gap in r²SCAN is typically 20 to 30% too narrow, by our tests."], "caution": "Some of these results are doubtful; see the notes after them.", "values": {"net_doping_per_cm3": [1e+18, 1e+19, 1e+20, 1e+21], "seebeck_coefficient_microvolt_per_K": {"300 K": [-506, -310, -140, -60], "600 K": [-628, -431, -246, -107], "900 K": [-701, -503, -311, -144]}, "seebeck_coefficient_with_scattering_by_density_of_states_microvolt_per_K": {"300 K": [-448, -254, -84, -41], "600 K": [-541, -344, -158, -63], "900 K": [-608, -410, -221, -89]}, "seebeck_coefficient_by_axis_microvolt_per_K": {"a": {"300 K": [-505, -309, -138, -59], "600 K": [-624, -427, -242, -104], "900 K": [-696, -498, -306, -141]}, "c": {"300 K": [-512, -317, -157, -63], "600 K": [-659, -462, -277, -118], "900 K": [-730, -532, -338, -158]}}, "conductivity_over_relaxation_time_1e18_per_ohm_m_s": {"300 K": [0.089, 0.89, 8.7, 78], "600 K": [0.084, 0.84, 8.3, 76], "900 K": [0.08, 0.8, 7.9, 74]}, "conductivity_over_relaxation_time_by_axis_1e18_per_ohm_m_s": {"a": {"300 K": [0.12, 1.2, 12, 97], "600 K": [0.11, 1.1, 11, 95], "900 K": [0.1, 1.0, 10, 92]}, "c": {"300 K": [0.029, 0.29, 2.9, 39], "600 K": [0.032, 0.32, 3.3, 38], "900 K": [0.035, 0.35, 3.5, 38]}}, "fermi_level_above_the_conduction_band_bottom_eV": {"300 K": [-0.09, -0.02, 0.06, 0.23], "600 K": [-0.23, -0.11, 0.02, 0.22], "900 K": [-0.41, -0.23, -0.04, 0.2]}, "conductivity_mass_in_electron_masses": {"300 K": [0.32, 0.32, 0.32, 0.36], "600 K": [0.33, 0.33, 0.34, 0.37], "900 K": [0.35, 0.35, 0.36, 0.38]}, "seebeck_mass_in_electron_masses": {"300 K": [1.1, 1.1, 1.2, 2.0], "600 K": [1.4, 1.4, 1.5, 1.9], "900 K": [1.7, 1.7, 1.7, 1.9]}, "highest_power_factor_over_relaxation_time_1e10_W_per_m_K2_s": {"300 K": 31, "600 K": 87, "900 K": 150}, "doping_at_that_power_factor_per_cm3": {"300 K": 6e+20, "600 K": 8e+20, "900 K": 1e+21}, "seebeck_coefficient_at_that_power_factor_microvolt_per_K": {"300 K": -78, "600 K": -119, "900 K": -144}, "with_a_coefficient_of_at_least_100_microvolt_per_K": {"highest_power_factor_over_relaxation_time_1e10_W_per_m_K2_s": {"300 K": 23}, "doping_at_that_power_factor_per_cm3": {"300 K": 3e+20}, "seebeck_coefficient_at_that_power_factor_microvolt_per_K": {"300 K": -101}}, "gap_of_these_bands_eV": 2.65}, "structure": {"cell": {"a": 3.868, "c": 6.35}, "sites": [["Al", "2b", "1/3", "2/3", 0], ["P", "2b", "1/3", "2/3", 0.3748]], "relaxed_in": "r²SCAN", "starting_structure": "a calculated one from the Alexandria database"}, "ground_state": {"method": "r²SCAN", "program": "dft", "energy_above_hull_meV_per_atom": 5, "magnetic_order": "none"}, "notes_on_the_results": {"notes": ["The bands are r²SCAN's, corrected by a fit to HSE06's own levels at 58 k-points. Near the edges the fit misses a point that is left out of it by about 2 meV, on average.", "The bands have a gap of 2.65 eV, against a gap of 2.28 eV in r²SCAN with spin–orbit coupling.", "Within 0.3 eV of their bottom, the conduction bands have minima at M (3 valleys), at a point near k = (0.5, 0, 0.37) (6 valleys, 0.15 eV higher) and at K (2 valleys, 0.27 eV higher). Here k is in the reciprocal axes of the conventional cell. Valleys with a barrier of under 15 meV between them count as one.", "The highest power factor is sought among the dopings of 10¹⁷ to 10²¹ per cm³ that give the coefficient the carriers' own sign, and leave the Fermi level within 0.5 eV of the gap. At 900 K it is still rising at one of those limits. At 300 K its coefficient is under 100 μV/K in size, so the carriers' own conduction of heat would leave a poor thermoelectric.", "The remaining notes are on the crystal's structure and ground state.", "The crystal lies 5 meV per atom above another structure of this formula, a measured one (COD 9008831) in space group F-43m."]}, "run_times": {"this_property": ["r²SCAN+SOC single point with band energies, 4 runs (4 atoms, 144 k-points): from 8 s (bands at 10 k-points) to 13 s (bands at 56 k-points) on 4 vCPUs (AMD EPYC), summing to 41 s.", "r²SCAN+SOC single point with band energies (4 atoms, 144 k-points, bands at 138 k-points): 7 s on 16 vCPUs (AMD EPYC).", "Gaussian-process model of a hybrid's correction to the bands, 3 runs: 1 to 2 s each on 4 vCPUs (AMD EPYC), summing to 4 s.", "HSE06+SOC single point with band energies, 2 runs (4 atoms, 75 k-points, light settings): 31 s (bands at 20 k-points) and 35 s (bands at 28 k-points) on 16 vCPUs (AMD EPYC).", "BoltzTraP2, band interpolation and Boltzmann transport (4 atoms, 14 bands, 270 irreducible k-points): 8 s on 4 vCPUs (AMD EPYC).", "BoltzTraP2, band interpolation and search for valleys (4 atoms, 14 bands, 270 irreducible k-points): 5 s on 4 vCPUs (AMD EPYC).", "Together these used 23 vCPU-minutes."]}}